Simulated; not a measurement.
{"formula": "La4Al3Si", "space_group": "Pmm2", "property": "orbital make-up of the electronic states", "method": {"name": "r²SCAN, with Löwdin's projections of the states", "program": "our DFT code", "known_error": "In our tests on 61 crystals, our DFT code and VASP agreed within 0.05 eV on a centre and 1 point on a share nine times in ten, but another choice of orbitals often changes a share by 10 to 60% of itself, and typically moves a centre by 0.1 eV, or by 0.3 for an early metal's d and 0.7 for a metal's p."}, "notes": ["Our DFT code projects the states on free atoms' orbitals, made orthogonal by Löwdin's method, and our own script averages over energy, so counts and shares are approximate.", "A shell's centre is the mean energy of the middle 80% of its filled states, over all its element's atoms, and its marks are the means around their 10% and 90% points. Its count includes its share of the bonds, so a formally empty shell has one too.", "Energies are from the Fermi level, and states are counted down to −12 eV, or −17 for La 5d, Al 3p and Si 3p. A shell may have gaps between its marks, so its centre is a mean and needn't be a level. Weight in a distant band can pull a mark far out, and the centre too.", "Densities of states are of both spins, and are converged to about 5%, except beside narrow peaks and in dips. Those at the Fermi level are averaged over about 0.1 eV, so beside a steep edge they take in its tail.", "The rest of the states lies in shells that aren't named, such as most elements' outer s, or in no orbital, as between the atoms. Most metals' empty p shells aren't projected on, so their neighbours' counts and shares take in part of that weight.", "The d shell of La is wide enough to take in part of the neighbours' states, so its weight in the filled states and at the Fermi level can be too high.", "The f shell of La is empty in the free atom, so its count is mixed in from other states, and its weight in the filled states and at the Fermi level depends much on the projection.", "The remaining notes are on the crystal's structure and ground state.", "r²SCAN can give a metal moments that are too large, or that the real one lacks, and can choose the wrong order."], "values": {"filled_shells": {"La 5d": {"electrons_per_atom": 2.1, "centre_eV": -1.35, "lower_mark_eV": -4.7, "upper_mark_eV": -0.2}, "La 4f": {"electrons_per_atom": 0.1, "centre_eV": -1.06, "lower_mark_eV": -3.5, "upper_mark_eV": -0.2}, "Al 3p": {"electrons_per_atom": 2.2, "centre_eV": -1.54, "lower_mark_eV": -5.1, "upper_mark_eV": -0.3}, "Si 3p": {"electrons_per_atom": 3.0, "centre_eV": -2.12, "lower_mark_eV": -4.5, "upper_mark_eV": -0.8}}, "states_at_the_fermi_level_per_eV_per_atom": 0.7, "mean_states_per_eV_per_atom_in_ranges_from_the_fermi_level": {"−1.5 to 0 eV": 0.93, "−0.3 to 0 eV": 0.89, "0 to 0.3 eV": 0.63, "0 to 1.5 eV": 0.74}, "shares_at_the_fermi_level_percent": {"La 5d": 62, "Al 3p": 24, "La 4f": 4, "Si 3p": 2, "the rest": 8}, "states_at_the_fermi_level_per_eV_per_atom_of_its_element": {"La 5d": 0.86, "La 4f": 0.059, "Al 3p": 0.44, "Si 3p": 0.14}}, "structure": {"cell": {"a": 4.249, "b": 4.643, "c": 11.692}, "sites": [["La", "1a", 0, 0, 0], ["La", "1b", 0, 0.5, 0.4991], ["La", "1c", 0.5, 0, 0.278], ["La", "1d", 0.5, 0.5, 0.7889], ["Al", "1a", 0, 0, 0.709], ["Al", "1b", 0, 0.5, 0.2012], ["Al", "1c", 0.5, 0, 0.5755], ["Si", "1d", 0.5, 0.5, 0.0737]], "relaxed_in": "r²SCAN", "starting_structure": "a calculated one from the Alexandria database"}, "ground_state": {"method": "r²SCAN", "program": "our DFT code", "energy_above_hull_meV_per_atom": 33, "magnetic_order": "antiferromagnetic"}, "notes_on_the_results": {"notes": ["Within 1.5 eV of the Fermi level the density of states, per eV and atom and averaged over about 0.1 eV, is highest (1.18) at −0.45 eV. It stays above half of that from −1.43 to +0.08 eV. Within 1.5 eV of the Fermi level it is lowest (0.51) at the lower end of that range."]}, "run_times": {"this_property": ["Our DFT code, r²SCAN single point with density of states (16 atoms, 216 k-points, 672-point k-mesh for the density of states, spin-polarised): 3.1 min on 16 vCPUs (AMD EPYC)."]}}